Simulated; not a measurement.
{"material": "amorphous SiO₂/largely crystalline HfO₂ with an oxide layer of Sm, at 10.9×10¹⁴ cations/cm²", "family": "thinner and thicker dipole layers between amorphous silica and largely crystalline hafnia", "design": {"dopant": "Sm", "codopant": null, "share": 50, "cations": 12}, "added_cations_1e14_per_cm2": {"Sm": 10.88}, "method": "Learned potentials made this structure. NEP89 quenched the two films, and PET-MAD relaxed them, and then, with every mass set to 25 u, melted the middle of the stack at 5000 K, held it at 3200 K for 4.5 ps, cooled it to 1400 K in 9 ps and then to 100 K, and relaxed it. r²SCAN in our DFT code at 500 eV (PAW, Γ point, dipole correction) then relaxed it for up to 12 steps, towards 0.12 eV/Å. Atoms tagged 0 stayed where the potentials put them, and those tagged 2 moved as one body. The undoped stacks' and crystalline oxides' values were calculated beforehand in our DFT code, with the same PAW files. A threshold shift is the vacuum step of a blank, which is the same stack with a layer of HfO₂, less this stack's. The learned potential is poor for open 4f shells, so it melted Y in place of Sm, and only the DFT relaxation tells the two apart. There Sm is trivalent, with its 4f electrons held in the core, so their levels are left out of the gap. The blank's layer has as many cations as this one. What HSE06 adds to the blank is taken from a blank with eight. No cell was tested for whether bonds still join the silica to the hafnia.", "check_against_measurements": "At this dose the method failed its check. With La, Al and Y, mean shifts from the blank were 0.37 V off, where predicting no shift gives 0.29, though the three came out in the measured order. From the stack with no layer, which wasn't the check's zero, they were 0.20 V off. The measured values were interpolated or scaled from other doses, and the other elements and quantities are unchecked at this one. No measured shift was compared for Sm.", "limits": "There is no silicon channel, gate metal or fixed charge, and the layer was put at the interface by hand. The potentials have no explicit long-range electrostatics. PET-MAD's energies favour large dipoles more than r²SCAN's do, so it probably exaggerates differences between layers. The slab's free faces can set its gap. The melt's height is fixed by an assumed volume for each oxide, which the added thickness mostly repeats.", "note": "This is one small glass. Its step scatters from glass to glass by 0.6 to 1.2 V, depending on the layer, so only the mean of many is a prediction. A state's shares are as our DFT code divides it among the atoms, and another division would give other shares.", "caution": "Some of these results are doubtful; see the notes after them.", "zero_of_the_shifts": "The blank only adds HfO₂ to HfO₂, which should shift nothing, yet its vacuum step lies 0.41 ± 0.05 V from that of the stack with no layer, for an unknown cause. So the zero of these shifts is unsure by about that much, and those from the blank were mostly more negative than the measured ones.", "threshold_shift_of_all_cells_V": {"mean": -0.687, "standard_error": 0.083, "cells": 125, "mean_from_the_stack_with_no_layer": -0.275}, "r2SCAN": {"vacuum_step_hafnia_less_silica_eV": -1.385, "slab_gap_eV": 4.242, "highest_filled_state_shares": {"O": 0.94, "Si": 0.0, "Hf": 0.03, "Sm": 0.03}, "lowest_empty_state_shares": {"O": 0.4, "Si": 0.0, "Hf": 0.6, "Sm": 0.0}, "threshold_shift_V": -1.406, "largest_force_left_eV_per_angstrom": 0.157, "dopants": {"Sm": {"effective_coordination_number": 5.4, "oxygen_bond_angstrom": 2.327, "share_of_its_oxygens_on_Si": 0.35, "share_of_its_oxygens_on_Hf": 0.55}}, "Si_O_Si_bridges": 42, "oxygens_on_one_Si": 12, "O_O_bonds": 0}, "structure_from_the_learned_potentials": {"cell_angstrom": [10.5, 10.5, 31.0], "elements": "O O O O O O Si O O O O Si O Si O O O O O O Si Si O O O Si O O Si Si O O Si O O O Si Si O O O Si O Si O Si O O O O O Si Si Si O O Si Si O Si O Si O Si O O O Si O O O Si O Hf Hf O O Hf O Hf Hf O O Hf O O Hf O O O O O Hf Hf Hf O O O O O O Hf O Hf O O O Hf O Hf O Hf Hf Hf O O Hf O O O O O O Hf O O O O O O O O Hf O O O Hf Hf O O Hf Hf O O Sm O Sm O Sm O O Sm O Sm O O O Sm O O Sm O Sm O O O O Sm Sm Sm O O O Sm", "tags": "011100101001001010101011100101000010110010110100011001110010010011011101122211221122222221111111222122221222111221111121211112221121122121222111111111111111111111111111111111", "positions_angstrom": [[5.513, 0.102, 5.638], [9.465, 0.749, 9.904], [0.143, 5.927, 12.915], [8.041, 7.142, 12.252], [1.048, 9.253, 6.402], [4.401, 6.578, 8.526], [4.374, 3.736, 9.804], [0.268, 1.223, 5.597], [3.271, 0.749, 13.06], [9.171, 1.807, 7.583], [7.974, 6.078, 5.469], [0.844, 4.726, 16.534], [6.774, 4.021, 6.447], [9.333, 6.546, 8.21], [8.357, 0.068, 12.254], [2.059, 8.61, 8.715], [9.13, 6.498, 9.831], [5.366, 3.629, 8.529], [6.47, 7.057, 10.215], [2.837, 3.448, 9.088], [5.18, 7.638, 9.456], [8.251, 4.642, 6.247], [4.248, 5.117, 10.744], [0.286, 8.436, 14.602], [6.949, 1.905, 20.033], [6.03, 10.327, 8.652], [4.247, 4.987, 6.484], [6.697, 0.256, 10.079], [10.263, 1.562, 8.735], [2.416, 8.496, 10.291], [8.074, 7.434, 7.656], [4.642, 2.486, 6.23], [9.298, 1.867, 5.963], [9.106, 3.44, 5.525], [8.455, 8.888, 10.24], [2.879, 0.58, 6.137], [5.769, 3.045, 12.379], [1.315, 5.914, 11.841], [4.71, 0.629, 8.111], [7.489, 8.835, 5.542], [5.034, 9.832, 14.488], [4.408, 0.924, 6.521], [1.548, 7.299, 10.996], [1.981, 0.676, 12.045], [7.22, 0.104, 7.598], [4.285, 5.448, 12.369], [5.75, 8.758, 8.415], [9.016, 5.047, 7.637], [2.831, 7.26, 6.581], [1.954, 2.03, 11.153], [2.059, 9.858, 11.106], [1.318, 0.357, 6.517], [1.547, 7.996, 7.308], [1.603, 3.247, 10.136], [2.71, 5.87, 12.782], [1.318, 4.615, 10.923], [7.268, 7.373, 6.222], [4.265, 6.544, 6.904], [4.643, 4.038, 13.097], [5.257, 3.793, 6.916], [1.049, 0.831, 8.054], [4.636, 0.819, 14.002], [5.643, 7.14, 6.262], [7.098, 10.354, 5.987], [5.066, 2.732, 10.903], [4.027, 8.25, 10.45], [0.276, 7.023, 7.59], [8.241, 10.443, 10.669], [7.181, 3.808, 12.447], [0.252, 2.961, 9.343], [8.124, 0.929, 5.325], [8.012, 7.405, 10.664], [3.95, 4.98, 19.791], [0.431, 1.849, 25.244], [0.432, 7.104, 25.243], [5.684, 3.002, 25.666], [9.045, 6.812, 21.027], [4.03, 5.916, 21.544], [9.185, 8.253, 25.667], [9.182, 9.689, 24.139], [0.422, 0.692, 21.528], [9.255, 9.86, 21.962], [2.176, 8.251, 25.669], [7.431, 7.105, 25.248], [7.431, 0.599, 23.658], [3.931, 0.599, 23.656], [2.182, 4.438, 24.146], [5.682, 8.253, 25.675], [9.182, 5.811, 25.616], [2.233, 5.016, 22.014], [5.313, 4.935, 17.028], [0.946, 7.288, 20.437], [5.509, 8.729, 20.214], [0.359, 0.178, 17.572], [7.382, 9.625, 17.551], [9.158, 4.534, 22.094], [7.435, 3.326, 23.851], [3.931, 5.851, 23.661], [0.434, 5.842, 23.663], [4.865, 2.286, 21.567], [0.433, 3.316, 23.854], [3.931, 7.102, 25.247], [5.678, 0.561, 25.613], [2.18, 9.686, 24.138], [5.658, 4.649, 21.966], [0.431, 8.566, 23.844], [2.184, 5.809, 25.617], [5.683, 4.442, 24.142], [8.845, 0.4, 18.182], [7.589, 0.55, 21.412], [5.664, 10.062, 21.914], [5.681, 9.69, 24.143], [9.185, 4.44, 24.145], [7.521, 5.651, 21.47], [3.703, 7.792, 21.025], [9.304, 1.737, 21.04], [5.51, 3.387, 20.124], [6.069, 7.032, 21.08], [2.179, 2.998, 25.674], [0.656, 10.093, 19.833], [3.932, 3.324, 23.857], [7.445, 3.186, 17.378], [0.643, 2.058, 18.476], [3.774, 0.716, 21.546], [2.239, 0.245, 16.754], [9.18, 0.559, 25.611], [3.932, 8.573, 23.858], [0.431, 0.592, 23.659], [4.156, 2.619, 18.776], [0.124, 8.706, 17.731], [7.43, 5.852, 23.663], [7.398, 9.568, 19.987], [2.236, 8.715, 19.987], [9.182, 3.001, 25.671], [5.68, 5.811, 25.616], [4.098, 1.73, 15.257], [7.432, 1.855, 25.24], [0.31, 5.615, 21.435], [7.431, 8.573, 23.857], [2.18, 0.556, 25.61], [3.93, 1.851, 25.242], [2.022, 3.187, 19.338], [2.14, 9.902, 22.013], [8.221, 7.605, 18.0], [5.393, 2.574, 16.914], [2.954, 8.064, 18.283], [9.68, 7.409, 16.271], [1.46, 6.198, 16.03], [4.079, 9.577, 16.968], [5.145, 6.651, 12.971], [0.482, 4.256, 20.013], [1.73, 1.624, 15.036], [0.79, 0.682, 13.134], [9.471, 10.117, 14.06], [7.74, 6.247, 15.178], [9.842, 5.137, 17.038], [5.792, 1.642, 13.219], [6.057, 7.797, 14.518], [2.015, 4.427, 17.677], [2.08, 1.876, 21.009], [9.458, 8.454, 19.737], [10.307, 0.755, 15.738], [8.479, 5.362, 13.274], [4.032, 7.6, 15.697], [7.267, 4.622, 19.729], [7.941, 9.109, 15.644], [5.678, 8.49, 18.214], [2.145, 7.396, 14.447], [8.853, 2.629, 18.988], [3.561, 6.089, 17.528], [0.962, 3.586, 15.42], [5.91, 0.392, 17.131], [3.912, 10.118, 19.848], [7.402, 5.363, 17.399]]}, "structure_after_r2SCAN": {"cell_angstrom": [10.5, 10.5, 31.0], "elements": "O O O O O O Si O O O O Si O Si O O O O O O Si Si O O O Si O O Si Si O O Si O O O Si Si O O O Si O Si O Si O O O O O Si Si Si O O Si Si O Si O Si O Si O O O Si O O O Si O Hf Hf O O Hf O Hf Hf O O Hf O O Hf O O O O O Hf Hf Hf O O O O O O Hf O Hf O O O Hf O Hf O Hf Hf Hf O O Hf O O O O O O Hf O O O O O O O O Hf O O O Hf Hf O O Hf Hf O O Sm O Sm O Sm O O Sm O Sm O O O Sm O O Sm O Sm O O O O Sm Sm Sm O O O Sm", "tags": "011100101001001010101011100101000010110010110100011001110010010011011101122211221122222221111111222122221222111221111121211112221121122121222111111111111111111111111111111111", "positions_angstrom": [[5.513, 0.102, 5.638], [9.468, 0.718, 9.876], [0.106, 5.993, 12.724], [7.935, 7.083, 12.266], [1.048, 9.253, 6.402], [4.401, 6.578, 8.526], [4.35, 3.686, 9.766], [0.268, 1.223, 5.597], [3.373, 0.87, 12.857], [9.171, 1.807, 7.583], [7.974, 6.078, 5.469], [1.055, 4.727, 16.144], [6.774, 4.021, 6.447], [9.333, 6.546, 8.21], [8.306, 0.135, 12.21], [2.059, 8.61, 8.715], [9.12, 6.503, 9.834], [5.366, 3.629, 8.529], [6.458, 7.028, 10.197], [2.837, 3.448, 9.088], [5.185, 7.643, 9.443], [8.251, 4.642, 6.247], [4.263, 5.069, 10.671], [0.699, 8.55, 14.385], [7.138, 1.839, 19.42], [6.03, 10.327, 8.652], [4.247, 4.987, 6.484], [6.687, 0.263, 10.068], [10.263, 1.562, 8.735], [2.48, 8.615, 10.273], [8.074, 7.434, 7.656], [4.642, 2.486, 6.23], [9.298, 1.867, 5.963], [9.106, 3.44, 5.525], [8.426, 8.872, 10.286], [2.879, 0.58, 6.137], [5.843, 2.99, 12.211], [1.326, 5.966, 11.733], [4.71, 0.629, 8.111], [7.489, 8.835, 5.542], [5.013, 9.758, 14.172], [4.408, 0.924, 6.521], [1.724, 7.474, 11.181], [2.057, 0.841, 11.896], [7.22, 0.104, 7.598], [4.243, 5.362, 12.278], [5.75, 8.758, 8.415], [9.016, 5.047, 7.637], [2.831, 7.26, 6.581], [1.947, 2.29, 11.182], [2.132, 10.066, 10.904], [1.318, 0.357, 6.517], [1.547, 7.996, 7.308], [1.555, 3.389, 10.061], [2.635, 5.556, 12.675], [1.24, 4.878, 10.574], [7.268, 7.373, 6.222], [4.265, 6.544, 6.904], [4.824, 4.041, 13.019], [5.257, 3.793, 6.916], [1.049, 0.831, 8.054], [4.73, 0.796, 13.795], [5.643, 7.14, 6.262], [7.098, 10.354, 5.987], [4.995, 2.643, 10.838], [4.08, 8.349, 10.422], [0.276, 7.023, 7.59], [8.225, 10.451, 10.642], [7.268, 3.696, 12.125], [0.213, 2.977, 9.319], [8.124, 0.929, 5.325], [7.985, 7.38, 10.671], [3.929, 4.822, 19.479], [0.544, 1.738, 24.884], [0.545, 6.992, 24.882], [5.798, 2.891, 25.306], [9.152, 6.718, 20.771], [4.132, 5.805, 21.194], [9.299, 8.142, 25.307], [9.296, 9.578, 23.778], [0.539, 0.735, 21.222], [9.344, 9.855, 21.617], [2.29, 8.14, 25.308], [7.544, 6.994, 24.887], [7.544, 0.488, 23.298], [4.044, 0.488, 23.296], [2.295, 4.327, 23.785], [5.795, 8.142, 25.315], [9.295, 5.7, 25.256], [2.338, 4.87, 21.676], [5.52, 4.78, 16.878], [1.082, 7.234, 20.223], [5.605, 8.591, 19.915], [0.593, 0.124, 17.391], [7.592, 9.506, 17.322], [9.284, 4.409, 21.732], [7.548, 3.214, 23.491], [4.045, 5.74, 23.3], [0.548, 5.731, 23.303], [5.569, 1.863, 21.343], [0.546, 3.205, 23.493], [4.044, 6.99, 24.887], [5.792, 0.45, 25.252], [2.294, 9.575, 23.777], [5.739, 4.482, 21.621], [0.545, 8.455, 23.484], [2.298, 5.698, 25.257], [5.796, 4.331, 23.781], [9.081, 0.219, 17.976], [7.579, 0.595, 21.037], [5.758, 9.813, 21.629], [5.794, 9.579, 23.783], [9.299, 4.329, 23.784], [7.651, 5.554, 21.162], [3.801, 7.684, 20.739], [9.377, 1.712, 20.766], [5.751, 3.218, 19.896], [6.138, 6.835, 20.688], [2.293, 2.887, 25.314], [0.853, 10.118, 19.594], [4.045, 3.213, 23.496], [7.832, 3.205, 16.882], [0.92, 1.968, 18.279], [3.953, 0.664, 21.201], [2.405, 0.227, 16.53], [9.294, 0.448, 25.251], [4.046, 8.462, 23.498], [0.544, 0.481, 23.299], [4.343, 2.438, 18.675], [0.51, 8.625, 17.601], [7.544, 5.741, 23.303], [7.429, 9.571, 19.682], [2.353, 8.647, 19.696], [9.295, 2.89, 25.31], [5.793, 5.7, 25.255], [4.283, 1.662, 15.097], [7.545, 1.744, 24.88], [0.429, 5.531, 21.108], [7.544, 8.462, 23.496], [2.294, 0.445, 25.249], [4.044, 1.74, 24.881], [2.274, 3.207, 19.078], [2.318, 9.868, 21.669], [8.483, 7.61, 17.747], [5.723, 2.482, 16.707], [3.182, 7.983, 18.066], [10.062, 7.407, 16.014], [1.775, 6.167, 15.69], [4.278, 9.54, 16.707], [4.842, 6.731, 12.83], [0.633, 4.24, 19.62], [1.876, 1.739, 14.866], [0.878, 0.798, 12.969], [9.647, 10.136, 13.915], [7.851, 6.174, 14.953], [10.13, 5.176, 16.788], [5.918, 1.607, 13.062], [6.386, 7.8, 14.125], [2.213, 4.173, 17.207], [2.317, 1.892, 20.779], [9.594, 8.5, 19.564], [10.448, 0.827, 15.621], [8.628, 5.109, 13.177], [4.372, 7.523, 15.506], [7.406, 4.49, 19.446], [8.159, 9.024, 15.392], [5.909, 8.331, 17.938], [2.641, 7.508, 14.077], [9.161, 2.678, 18.622], [3.738, 6.008, 17.205], [0.901, 3.718, 14.916], [6.173, 0.271, 16.814], [4.073, 10.039, 19.536], [7.603, 5.424, 17.146]]}, "notes_on_the_results": {"known_limit": "Where our DFT code holds a lanthanide's 4f shell in the core, it uses pslibrary's PAW files with an added f projector. That projector was set by agreement with VASP, so a repeat in VASP isn't wholly independent. "}, "run_times": ["melt and quench of 2 cells with the learned potential PET-MAD, 64 runs (174 atoms): 2,109 to 6,602 s each on 4 vCPUs (AMD EPYC, Intel Xeon).", "r²SCAN relaxation in our DFT code, 126 runs (174 atoms): 210 to 1,578 s each on 16 vCPUs (AMD EPYC, Intel Xeon).", "HSE06 single point in our DFT code, 4 runs (174 atoms): 785 to 1,140 s each on 16 vCPUs (AMD EPYC, Intel Xeon)."]}